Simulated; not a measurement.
{"formula": "BiMnWO6", "space_group": "Cc", "property": "a calculation that gave no result", "of": {"calculation": "magnetocrystalline anisotropy", "settings": {"functional": "r2SCAN", "self-consistent": false}}, "method": {"name": "magnetocrystalline anisotropy, for the crystal as relaxed in r²SCAN+U (U = 1.7 eV on Mn and 3 eV on W)", "program": "dft"}, "notes": ["The remaining notes are on the crystal's structure and ground state.", "In our tests on oxides, the gap in r²SCAN with a U missed measured ones by 0.5 eV on average, and was about as often too wide as too narrow.", "r²SCAN+U can choose the wrong magnetic order, or give one to a crystal that really has none.", "With a U, an order of the d orbitals can distort a crystal far more than it really does."], "caution": "The crystal's structure or ground state is in some doubt; see the notes after the results.", "structure": {"cell": {"a": 5.125, "b": 9.182, "c": 9.994, "beta": 91.13}, "sites": [["Bi", "4a", 0, 0.0062, 0], ["Mn", "4a", 0.0066, 0.3346, 0.2725], ["W", "4a", 0.0079, 0.336, 0.7559], ["O", "4a", 0.1242, 0.4787, 0.6452], ["O", "4a", 0.1843, 0.186, 0.6688], ["O", "4a", 0.1847, 0.1939, 0.1653], ["O", "4a", 0.2948, 0.3322, 0.883], ["O", "4a", 0.3233, 0.3172, 0.3754], ["O", "4a", 0.363, 0.0024, 0.3646]], "relaxed_in": "r²SCAN+U (U = 1.7 eV on Mn and 3 eV on W)", "starting_structure": "a calculated one from the Alexandria database"}, "ground_state": {"method": "r²SCAN+U", "program": "dft", "energy_above_hull_meV_per_atom": 47, "magnetic_order": "ferromagnetic", "kind_of_order_is_decided_in_this_method": false}, "notes_on_the_results": {"notes": ["The anisotropy is not settled, since second variation comes out unstable, and self-consistent runs alone aren't made for an order of so low a symmetry. The finest k-mesh has 48 points, with a smearing of 0.05 eV. An unstable response may be the method's fault, or the calculated collinear order may be no minimum.", "The remaining notes are on the crystal's structure and ground state.", "The crystal's relaxation began in space group P-31c with 18 atoms in the primitive cell, and didn't keep that symmetry.", "The magnetic order is undecided, since the lowest states are too close to rank with confidence.", "The gap depends on the order: in r²SCAN+U and on the same k-points, another state, with opposed spins and no net moment, has a gap that is 0.14 eV wider."]}, "run_times": {"this_calculation": ["r²SCAN single point with force-theorem magnetic anisotropy, stopped by an error, 3 runs (18 atoms, 48 k-points, spin-polarised): 53 to 65 s each on 16 vCPUs (AMD EPYC), summing to 2.9 min.", "r²SCAN single point (18 atoms, 48 k-points, spin-polarised): 70 s on 4 vCPUs (AMD EPYC).", "pymatgen, Ewald sums of magnetic dipoles: 1 s on 4 vCPUs (Intel Xeon).", "Together these used 51 vCPU-minutes."]}}